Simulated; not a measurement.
{"formula": "ZrTi5Ga3", "space_group": "P6_3/mcm", "property": "relaxed structure and formation energy", "method": {"name": "r²SCAN", "program": "dft", "known_error": "On alloys and other crystals with few anions or none in our tests, it missed measured formation enthalpies by 0.05 eV per atom and volumes by 1.5% on average. Its competing phases and elements may have used any of our builds. Put on one zero, their energies agreed within 0.13 meV per atom in nine of ten, but about one magnetic run in fifty ended in another state."}, "notes": ["A learned potential took the relaxation's first steps, and DFT finished it. No distortion of lower symmetry was looked for, except any that an order of spins or orbitals brings, so the crystal may be unstable against one.", "The hull is built from a list of measured and predicted phases of these elements, in the same method. Most of those were relaxed by a learned potential and then loosely by DFT, which in a few left the potential's cell as it was.", "In our tests the cohesive energies of 22 transition metals missed by 0.4 eV per atom on average, and a compound carries its elements' errors in proportion.", "The states at the Fermi level are averaged over about 0.1 eV.", "A label such as Ti1 counts that element's sites, in the structure's order.", "The formation energy is relative to ω-Zr (lower in r²SCAN than its usual form), ω-Ti (lower in r²SCAN than its usual form) and α-Ga.", "Our list of phases has no other structure of this formula, so none was compared.", "r²SCAN can give a metal moments that are too large, or that the real one lacks, and can choose the wrong order."], "structure": {"cell": {"a": 7.901, "c": 5.584}, "sites": [["Zr", "2b", 0, 0, 0], ["Ti", "4d", "1/3", "2/3", 0], ["Ti", "6g", 0.3399, 0, 0.25], ["Ga", "6g", 0.6659, 0, 0.25]], "relaxed_in": "r²SCAN", "before_relaxation": {"source": "a calculated one from the Alexandria database", "space_group": "P6_3/mcm", "cell": {"a": 7.929, "c": 5.569}, "sites": [["Zr", "2b", 0, 0, 0], ["Ti", "4d", "1/3", "2/3", 0], ["Ti", "6g", 0.3367, 0, 0.25], ["Ga", "6g", 0.6632, 0, 0.25]]}}, "values": {"formation_energy_eV_per_atom": -0.449, "energy_above_hull_meV_per_atom": 36, "cohesive_energy_eV_per_atom": 4.63, "band_gap_eV": 0.0, "states_at_fermi_level_per_eV_per_atom": 0.77, "unenhanced_sommerfeld_coefficient_mJ_per_K2_per_mol_of_atoms": 1.81, "density_g_per_cm3": 5.94, "volume_Å3_per_atom": 16.77, "magnetic_order": "antiferromagnetic", "kind_of_order_is_decided_in_this_method": true, "net_moment_μB_per_formula_unit": 0.0, "dimensions_of_bonding": 3, "is_polar": false, "nearest_neighbours_Å": {"Ti–Ga": 2.58, "Ti–Ti": 2.79, "Zr–Zr": 2.79}, "neighbours": {"Zr": "2 Zr at 2.79 Å, 6 Ga at 2.99 Å and 6 Ti at 3.03 Å", "Ti1": "8 Ti (2 at 2.79 and 6 at 2.96 Å) and 6 Ga at 2.98 Å", "Ti2": "5 Ga (1 at 2.58, 2 at 2.66 and 2 at 2.79 Å), 4 Ti at 2.96 Å and 2 Zr at 3.03 Å", "Ga": "9 Ti at 2.58 to 2.98 Å and 2 Zr at 2.99 Å"}, "shortest_distances_of_other_pairs_Å": {"Ga–Ga": 3.83}, "lowest_mixture_of_other_formulas": [{"formula": "Ti2Ga", "space_group": "P6_3/mmc", "share_of_atoms": 0.667, "formation_energy_eV_per_atom": -0.46, "structure_is_from": "the Materials Project"}, {"formula": "ZrTiGa", "space_group": "P4/nmm", "share_of_atoms": 0.333, "formation_energy_eV_per_atom": -0.535, "structure_is_from": "Alexandria"}], "energy_above_that_mixture_meV_per_atom": 36}, "run_times": {"relaxation_and_ground_state": ["The learned potential PET-MAD, first guess at the structure, which DFT may not use (18 atoms): 10 s on 4 vCPUs (AMD EPYC).", "r²SCAN single point, 2 runs (18 atoms): 21 s (175 k-points, light settings) and 32 s (36 k-points, spin-polarised) on 4 vCPUs (Intel Xeon).", "r²SCAN single point, 17 runs (spin-polarised): from 10 s (18 atoms, 175 k-points, light settings) to 3.5 min (36 atoms, 240 k-points) on 16 vCPUs, summing to 14 min.", "r²SCAN relaxation, 6 runs (spin-polarised): from 13 s (18 atoms, 175 k-points, 5 steps) to 12 min (36 atoms, 100 k-points, 12 steps) on 16 vCPUs, summing to 22 min.", "r²SCAN single point, 3 runs (36 atoms, spin-polarised, light settings): from 4.4 min to 7.2 min (both of those: 100 k-points) on 16 vCPUs, summing to 16 min.", "r²SCAN single point with band energies (18 atoms, 480 k-points, bands at 133 k-points, spin-polarised): 95 s on 16 vCPUs (AMD EPYC).", "Together these used 14 vCPU-hours."]}}